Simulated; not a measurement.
{"formula": "Ca2MgO3", "space_group": "Immm", "property": "lattice thermal conductivity", "of": {"temperature_K": 300}, "method": {"name": "harmonic phonons by finite displacements in r²SCAN", "program": "Our DFT code for the forces and phonopy 4.13 for the interpolation, with our own scripts for the force constants and sums", "known_error": "In our tests of r²SCAN, 11 of 136 crystals with a measured structure had an imaginary mode, and in 7 crystals whose lowest mode was at 20i to 73i cm⁻¹, VASP's lay within 9 cm⁻¹ of it."}, "notes": ["Wavevectors q are in the reciprocal axes of the conventional cell.", "The remaining notes are on the crystal's structure and ground state.", "The gap in r²SCAN is typically 20 to 30% too narrow, by our tests."], "caution": "Some of these results are doubtful; see the notes after them.", "structure": {"cell": {"a": 3.237, "b": 4.675, "c": 9.793}, "sites": [["Ca", "4i", 0, 0, 0.3343], ["Mg", "2a", 0, 0, 0], ["O", "2d", 0.5, 0, 0.5], ["O", "4j", 0.5, 0, 0.1514]], "relaxed_in": "r²SCAN", "starting_structure": "a calculated one from the Alexandria database"}, "values": {"conductivity_W_per_m_K": null}, "ground_state": {"method": "r²SCAN", "program": "our DFT code", "energy_above_hull_meV_per_atom": 94, "magnetic_order": "none"}, "notes_on_the_results": {"notes": ["No conductivity was calculated, since the Boltzmann equation needs every phonon to be real.", "There are imaginary modes at 5 of the 12 wavevectors that were calculated. The lowest calculated mode is 35i cm⁻¹ at q = (1/2, 0, 1/2). It has 55% of its kinetic energy on Mg and 45% on O, and moves the atoms mostly along b. O moves furthest. So the crystal would distort at 0 K, unless zero-point motion prevents it. Heat can make such a structure stable, which harmonic phonons can't show."]}, "run_times": {"this_property": ["Our DFT code, r²SCAN single point, 65 runs: from 5 s (6 atoms, 128 k-points) to 24 s (24 atoms, 32 k-points) on 4 vCPUs (AMD EPYC), summing to 17 min.", "Our DFT code, r²SCAN DFPT permittivity and Born charges with their ground state (6 atoms, 128 k-points, further k-points of its own for the field's response): 13 s on 4 vCPUs (AMD EPYC).", "phonopy, phonon spectrum and thermal properties from given force constants (6 atoms): 3 s on 4 vCPUs (AMD EPYC).", "phonopy, phonon density of states from given force constants (6 atoms): 3 s on 4 vCPUs (AMD EPYC).", "Together these used 69 vCPU-minutes."]}}